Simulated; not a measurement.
{"formula": "FeSO4", "space_group": "Pnma", "property": "relaxed structure and ground state", "method": {"name": "LAK", "program": "VASP 6.6.1", "in_general": "The crystal is relaxed with density functional theory in VASP, a plane-wave PAW code, using LAK, a meta-GGA functional, with spin. DFT starts from a learned potential's guess (PET-MAD or PET-OMat) where that lies near the starting structure, and from the starting structure too where the guess goes far. A few collinear magnetic orders are tried wherever a moment survives, and the relaxation keeps the starting symmetry unless such an order lowers it. All this is at 0 K, for perfectly ordered crystals, without zero-point energy, spin–orbit coupling, a Hubbard U or long-range dispersion forces. VASP gives the energies, forces and stresses, and our own optimiser moves the atoms and the cell, with the stress corrected for the finite cutoff."}, "structure": {"cell": {"a": 8.74, "b": 6.863, "c": 4.804}, "sites": [["Fe", "4a", 0, 0, 0], ["S", "4c", 0.1773, 0.25, 0.4757], ["O", "4c", 0.1195, 0.25, 0.7659], ["O", "4c", 0.3485, 0.25, 0.4712], ["O", "8d", 0.1255, 0.0717, 0.335]], "relaxed_in": "LAK", "starting_structure": "a measured one from the Crystallography Open Database", "before_relaxation": {"space_group": "Pnma", "cell": {"a": 8.704, "b": 6.801, "c": 4.787}, "sites": [["Fe", "4a", 0, 0, 0], ["S", "4c", 0.1782, 0.25, 0.4766], ["O", "4c", 0.1222, 0.25, 0.7681], ["O", "4c", 0.3496, 0.25, 0.4686], ["O", "8d", 0.1259, 0.0708, 0.3377]]}}, "values": {"volume_Å3_per_atom": 12.01, "density_g_per_cm3": 3.5, "formation_energy_eV_per_atom": -1.551, "band_gap_eV": 1.24, "least_direct_gap_eV": 1.25, "magnetic_order": "antiferromagnetic", "net_spin_moment_μB_per_formula_unit": 0.0, "largest_atomic_spin_moment_μB": 3.43}, "measured": ["Measured at an unlisted temperature: a = 8.704 Å, b = 6.801 Å and c = 4.787 Å (Weil, Acta Crystallographica E, 2007; COD 2216658). The relaxed volume is 1.7% larger. In the measured cell, the relaxed fractional coordinates put every atom within 0.03 Å of its measured place."], "notes_on_the_results": {"notes": ["Relaxed FeSO₄: space group Pnma, 24 atoms in the primitive cell, 12.01 Å³ per atom, 3.50 g/cm³", "Neighbours: Fe has 6 O (2 at 2.01, 2 at 2.17 and 2 at 2.30 Å) [FeO₆ octahedron, uneven bonds, angles 74 to 106°]. S has 4 O (2 at 1.47, 1 at 1.48 and 1 at 1.50 Å). O1 has 1 S at 1.48 Å and 2 Fe at 2.30 Å. O2 has 1 S at 1.50 Å and 2 Fe at 2.17 Å. O3 has 1 S at 1.47 Å and 1 Fe at 2.01 Å (S–O–Fe 138°). The shortest Fe–Fe distance is 3.43 Å.", "Formation energy: −1.551 eV per atom, from ferromagnetic bcc Fe (space group Im-3m), orthorhombic S₈ (space group Fddd) and O₂ molecules.", "Magnetism: antiferromagnetic, with no net moment. Spins are parallel out to 4.80 Å, and opposed in all of the Fe–Fe pairs at 4.99 Å and in none at 5.90 Å. The spins form alternating (100) layers, 4.4 Å apart. The moments within atomic spheres, whose radii are about 0.4 of each atom's shortest bond and so grow with it, are Fe ±3.43, O1 ±0.04, O2 ±0.04, O3 ±0.03 μB.", "No state is clearly lower than this one, of those found from 13 collinear starts. On the structure relaxed from parallel spins, rougher runs with fewer k-points give the states these energies in meV per Fe, by the share of Fe–Fe pairs that are opposed: none at 3.43 Å, all at 4.80 Å and half at 4.99 Å, −12.3; half at 3.43 Å, all at 4.80 Å and half at 4.99 Å, −7.9; half at 3.43 Å, none at 4.80 Å and all at 4.99 Å, −6.2; this order (none at 3.43 Å, none at 4.80 Å and all at 4.99 Å), −5.6; all at 3.43 Å, none at 4.80 Å and none at 4.99 Å, −3.8; parallel, 0. With the full k-points, and relaxed only where that promised a gain, this state lies 5.6 meV per Fe below parallel spins. Relaxing this order promised next to no gain, so its structure is the one to which the parallel start relaxed. The list leaves out further states, from −3.0 up.", "Band gap (LAK): 1.24 eV, indirect, from the zone-boundary point k = (0.5, 0, 0) to the zone-boundary point k = (0, 0, 0.5). The least direct gap is 1.25 eV, at the zone-boundary point k = (0, 0, 0.5). Here k is in the reciprocal axes of the conventional cell."]}, "run_times": {"this_calculation": ["VASP, LAK single point, 13 runs (light settings): from 3.9 min (24 atoms, 16 k-points) to 33 min (48 atoms, 12 k-points, spin-polarised) on 4 vCPUs (AMD EPYC), summing to 3.5 h.", "VASP, LAK single point, 8 runs (spin-polarised): from 8.5 min (24 atoms, 72 k-points) to 82 min (48 atoms, 54 k-points) on 16 vCPUs, summing to 3.1 h.", "The learned potential PET-OMat, finite-difference Hessian to precondition DFT's relaxation (24 atoms): 10 s on 4 vCPUs (Intel Xeon).", "VASP, LAK relaxation (24 atoms, 24 k-points, spin-polarised, 3 steps): 11 min on 16 vCPUs (Intel Xeon).", "VASP, LAK single point with band energies (24 atoms, 96 k-points, bands at 195 k-points, spin-polarised): 55 min on 16 vCPUs (Intel Xeon).", "Together these used 82 vCPU-hours."]}}